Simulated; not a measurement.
{"series": "Rh(hfac)(CO)2* + O* → Rh(hfac)(CO)* + CO2* (hfac is hexafluoroacetylacetonate, C5HO2F6), on the clean faces of conductors", "what_changes": "the face", "about": "These values are gathered from the members' own records, and the series may have further members that aren't given here. A pair of members is compared in the methods that have both. The methods disagree on it if two put it in opposite orders, each by more than any stated margin, and it's otherwise too close to tell if one is within that margin. Signs are counted likewise. A percentage is null where the mean size is within the margin. Agreement between methods doesn't show that they're right.", "quantities": [{"quantity": "the reaction's energy, in eV", "methods_and_checks": ["Plane-wave PAW DFT. rev-vdW-DF2 made the structures and vibrations, from starts that learned potentials proposed, and r²SCAN+rVV10, optB88-vdW and RPBE are single points on those structures. optB88-vdW is close kin to rev-vdW-DF2, so their agreement shows little, and RPBE has no dispersion, so it binds large fragments too weakly. A star marks what is adsorbed. Each fragment is alone in its cell on a clean face, where a film that grows is crowded and rough. Energies are electronic, with no zero-point energy unless they say so. Against 9 binding energies of H, O and small molecules on Ru, Rh and Ir, derived from measurements, the mean absolute error was 0.33 eV (29% of the mean size) in rev-vdW-DF2, 0.49 (43%) in r²SCAN+rVV10, 0.33 (29%) in optB88-vdW and 0.29 (25%) in RPBE. In rev-vdW-DF2, all of them were too strong. RPBE's error is mostly that of NH₃ and two alkanes, which it binds too weakly or not at all. In rev-vdW-DF2, 7 differences between them of over 0.2 eV (0.61 on average) were 25% off, and 100% had the right sign. So rev-vdW-DF2 missed our pass mark (0.2 eV and 25%, with differences under 50% off and 85% right in sign). Trends between faces are barely tested. No measured case had a halogen, a precursor or a large ligand, or was on Mo or a compound. In all 26 whole reactions that were checked against tabulated enthalpies (of metal halides, carbonyls and RuO₄), all four methods put the way from the gaseous precursor to the film too far uphill, by a mean 1.6 to 1.9 eV a molecule (47% to 57% of the mean size). Their spread doesn't show this error, and how it's shared among the steps is unknown."], "members": [{"member": "Rh(100)", "rev-vdW-DF2": 0.6, "r²SCAN+rVV10": 0.61, "optB88-vdW": 0.64, "RPBE": 0.56}, {"member": "Rh(111)", "rev-vdW-DF2": 1.03, "r²SCAN+rVV10": 1.32, "optB88-vdW": 0.94, "RPBE": 0.23}, {"member": "Rh(211)", "rev-vdW-DF2": 0.28, "r²SCAN+rVV10": 0.13, "optB88-vdW": 0.38, "RPBE": 0.57}], "agreement": {"margin": 0.05, "all methods but RPBE": {"on_each_member's_sign": {"agree": 3, "disagree": 0}, "on_each_pair's_order": {"agree": 3, "disagree": 0}}, "all methods": {"on_each_member's_sign": {"agree": 3, "disagree": 0}, "on_each_pair's_order": {"agree": 0, "disagree": 2, "too_close_to_tell": 1}}, "r²SCAN+rVV10 against rev-vdW-DF2": {"on_each_member's_sign": {"agree": 3, "disagree": 0}, "on_each_pair's_order": {"agree": 3, "disagree": 0}, "mean_difference": 0.05, "mean_absolute_difference_as_percent_of_the_mean_size": 23.6, "mean_absolute_difference_in_changes_between_members_as_percent_of_their_mean_size": 58.7}, "optB88-vdW against rev-vdW-DF2": {"on_each_member's_sign": {"agree": 3, "disagree": 0}, "on_each_pair's_order": {"agree": 3, "disagree": 0}, "mean_difference": 0.0167, "mean_absolute_difference_as_percent_of_the_mean_size": 12.0, "mean_absolute_difference_in_changes_between_members_as_percent_of_their_mean_size": 25.3}, "RPBE against rev-vdW-DF2": {"on_each_member's_sign": {"agree": 3, "disagree": 0}, "on_each_pair's_order": {"agree": 0, "disagree": 2, "too_close_to_tell": 1}, "mean_difference": -0.183, "mean_absolute_difference_as_percent_of_the_mean_size": 59.2, "mean_absolute_difference_in_changes_between_members_as_percent_of_their_mean_size": 145.3}}}, {"quantity": "the barrier, as the rise from the reactants to the highest of them, the top and the products, in eV", "methods_and_checks": ["Plane-wave PAW DFT. rev-vdW-DF2 made the structures and vibrations, from starts that learned potentials proposed, and r²SCAN+rVV10, optB88-vdW and RPBE are single points on those structures. optB88-vdW is close kin to rev-vdW-DF2, so their agreement shows little, and RPBE has no dispersion, so it binds large fragments too weakly. A star marks what is adsorbed. Each fragment is alone in its cell on a clean face, where a film that grows is crowded and rough. Energies are electronic, with no zero-point energy unless they say so. Against 15 barriers of small molecules on Ru, Rh, Ir and NiAl, derived from measurements (three are those of functionals that match molecular beams, one of them RPBE), the mean absolute error was 0.41 eV (46% of the mean size) in rev-vdW-DF2, 0.50 (55%) in r²SCAN+rVV10, 0.35 (39%) in optB88-vdW and 0.16 (18%) in RPBE. On average rev-vdW-DF2 put the 7 from the gas 0.56 eV (77%) too low, the 5 splittings on the surface 0.29 eV (31%) too low and the 3 recombinations 0.28 eV (22%) too high. In rev-vdW-DF2, 29 differences between them of over 0.2 eV (0.87 on average) were 58% off, and 86% had the right sign. So rev-vdW-DF2 missed our pass mark (0.2 eV and 25%, with differences under 50% off and 85% right in sign). RPBE met it. Trends between faces are barely tested. No measured case had a halogen, a precursor or a large ligand, or was on Mo or a silicide. In all 26 whole reactions that were checked against tabulated enthalpies (of metal halides, carbonyls and RuO₄), all four methods put the way from the gaseous precursor to the film too far uphill, by a mean 1.6 to 1.9 eV a molecule (47% to 57% of the mean size). Their spread doesn't show this error, and how it's shared among the steps is unknown."], "members": [{"member": "Rh(111)", "rev-vdW-DF2": 1.37, "r²SCAN+rVV10": 1.46, "optB88-vdW": 1.36, "RPBE": 1.43}, {"member": "Rh(211)", "rev-vdW-DF2": 1.57, "r²SCAN+rVV10": 1.54, "optB88-vdW": 1.63, "RPBE": 1.91}], "agreement": {"margin": 0.05, "all methods but RPBE": {"on_each_member's_sign": {"agree": 2, "disagree": 0}, "on_each_pair's_order": {"agree": 1, "disagree": 0}}, "all methods": {"on_each_member's_sign": {"agree": 2, "disagree": 0}, "on_each_pair's_order": {"agree": 1, "disagree": 0}}, "r²SCAN+rVV10 against rev-vdW-DF2": {"on_each_member's_sign": {"agree": 2, "disagree": 0}, "on_each_pair's_order": {"agree": 1, "disagree": 0}, "mean_difference": 0.03, "mean_absolute_difference_as_percent_of_the_mean_size": 4.1, "mean_absolute_difference_in_changes_between_members_as_percent_of_their_mean_size": 60.0}, "optB88-vdW against rev-vdW-DF2": {"on_each_member's_sign": {"agree": 2, "disagree": 0}, "on_each_pair's_order": {"agree": 1, "disagree": 0}, "mean_difference": 0.025, "mean_absolute_difference_as_percent_of_the_mean_size": 2.4, "mean_absolute_difference_in_changes_between_members_as_percent_of_their_mean_size": 35.0}, "RPBE against rev-vdW-DF2": {"on_each_member's_sign": {"agree": 2, "disagree": 0}, "on_each_pair's_order": {"agree": 1, "disagree": 0}, "mean_difference": 0.2, "mean_absolute_difference_as_percent_of_the_mean_size": 13.6, "mean_absolute_difference_in_changes_between_members_as_percent_of_their_mean_size": 140.0}}}]}